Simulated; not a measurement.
{"formula": "SiS2", "space_group": "Ibam", "property": "Seebeck coefficient against doping and temperature", "of": {"carriers": "electrons"}, "method": {"name": "Boltzmann equation at a constant relaxation time, on r²SCAN's bands with spin–orbit coupling and without rVV10", "program": "The DFT code and BoltzTraP2 26.3.1", "known_error": "In our only tests with gaps over 1 eV in r²SCAN, on three oxides and TiCoSb, whose gaps reach 2.2 eV, it fell short of all 14 measured coefficients, typically by a third."}, "notes": ["BoltzTraP2 interpolated the bands from 210 k-points that symmetry leaves distinct, and misses further points near the edges by about 1 meV.", "Each mass is that of one parabolic band with as many electrons and the same conductivity or Seebeck coefficient.", "The values without an axis are for grains of all orientations side by side.", "While one sign of carrier conducts, the coefficient depends on how the relaxation time changes with energy, and not on its length. The second set of values has scattering in proportion to the density of states, which in doped crystals missed measurements by more, nearly always falling short, and sometimes had the wrong sign.", "The highest power factor is sought among the dopings of 10¹⁷ to 10²¹ per cm³ that give the coefficient the carriers' own sign, and leave the Fermi level within 0.5 eV of the gap.", "Doping only moves the Fermi level in the static crystal's bands, which is crude at 10²¹ per cm³. Phonon drag and polarons are left out, and whether the crystal can be so doped or so heated isn't calculated.", "The remaining notes are on the crystal's structure and ground state.", "The crystal lies 7 meV per atom above another structure of this formula, one from the Materials Project in space group P2_1/c, whose strongest bonds, judged by their lengths, form layers.", "A real form can lie above another if it is made at high pressure or temperature. DFT can also misrank two forms, as r²SCAN puts rutile above anatase, and hcp Co above bcc.", "The gap in r²SCAN+rVV10 is typically 20 to 30% too narrow, by our tests."], "structure": {"cell": {"a": 5.538, "b": 9.543, "c": 5.524}, "sites": [["Si", "4a", 0, 0, 0.25], ["S", "8j", 0.2109, 0.1184, 0]], "relaxed_in": "r²SCAN+rVV10", "starting_structure": "a measured one from the Crystallography Open Database"}, "values": {"net_doping_per_cm3": [1e+18, 1e+19, 1e+20, 1e+21], "seebeck_coefficient_microvolt_per_K": {"300 K": [-544, -347, -161, -39], "600 K": [-627, -429, -235, -77], "900 K": [-677, -478, -283, -111]}, "seebeck_coefficient_with_scattering_by_density_of_states_microvolt_per_K": {"300 K": [-497, -302, -130, -21], "600 K": [-587, -390, -199, -41], "900 K": [-632, -434, -239, -61]}, "seebeck_coefficient_by_axis_microvolt_per_K": {"a": {"300 K": [-543, -346, -159, -34], "600 K": [-622, -424, -229, -66], "900 K": [-666, -468, -272, -95]}, "b": {"300 K": [-548, -351, -163, -37], "600 K": [-627, -429, -234, -74], "900 K": [-675, -476, -280, -109]}, "c": {"300 K": [-538, -341, -160, -51], "600 K": [-637, -440, -248, -94], "900 K": [-697, -499, -304, -133]}}, "conductivity_over_relaxation_time_1e18_per_ohm_m_s": {"300 K": [0.03, 0.3, 3.0, 27], "600 K": [0.029, 0.29, 2.9, 26], "900 K": [0.028, 0.28, 2.7, 25]}, "conductivity_over_relaxation_time_by_axis_1e18_per_ohm_m_s": {"a": {"300 K": [0.038, 0.38, 3.8, 31], "600 K": [0.036, 0.36, 3.5, 29], "900 K": [0.033, 0.33, 3.2, 27]}, "b": {"300 K": [0.033, 0.33, 3.3, 29], "600 K": [0.032, 0.32, 3.2, 28], "900 K": [0.03, 0.3, 3.0, 26]}, "c": {"300 K": [0.02, 0.2, 1.9, 21], "600 K": [0.019, 0.19, 1.9, 21], "900 K": [0.02, 0.2, 2.0, 21]}}, "fermi_level_above_the_conduction_band_bottom_eV": {"300 K": [-0.1, -0.04, 0.04, 0.25], "600 K": [-0.25, -0.13, 0.0, 0.24], "900 K": [-0.42, -0.25, -0.06, 0.21]}, "conductivity_mass_in_electron_masses": {"300 K": [0.93, 0.93, 0.95, 1.0], "600 K": [0.97, 0.97, 0.98, 1.1], "900 K": [1.0, 1.0, 1.0, 1.1]}, "seebeck_mass_in_electron_masses": {"300 K": [1.5, 1.5, 1.5, 1.3], "600 K": [1.4, 1.4, 1.4, 1.3], "900 K": [1.4, 1.4, 1.4, 1.4]}, "highest_power_factor_over_relaxation_time_1e10_W_per_m_K2_s": {"300 K": 7.7, "600 K": 19, "900 K": 32}, "doping_at_that_power_factor_per_cm3": {"300 K": 1e+20, "600 K": 3e+20, "900 K": 5e+20}, "seebeck_coefficient_at_that_power_factor_microvolt_per_K": {"300 K": -147, "600 K": -149, "900 K": -150}, "gap_of_these_bands_eV": 3.13}, "ground_state": {"method": "r²SCAN+rVV10", "program": "dft", "energy_above_hull_meV_per_atom": 7, "magnetic_order": "none"}, "notes_on_the_results": {"notes": ["The bands have a gap of 3.13 eV, against a gap of 3.13 eV without spin–orbit coupling.", "Within 0.3 eV of their bottom, the conduction bands have minima at a point near k = (0, 1, 0.17) (2 valleys). Here k is in the reciprocal axes of the conventional cell. Valleys with a barrier of under 15 meV between them count as one."]}, "run_times": {"this_property": ["r²SCAN single point, 2 runs (6 atoms): 3 s (72 k-points) and 6 s (245 k-points) on 4 vCPUs (AMD EPYC).", "r²SCAN single point with band energies, 2 runs (6 atoms, 72 k-points): 5 s (bands at 18 k-points) and 7 s (bands at 97 k-points) on 4 vCPUs.", "r²SCAN+SOC single point with band energies, 3 runs (6 atoms, 72 k-points): from 7 s (bands at 48 k-points) to 19 s (bands at 153 k-points) on 16 vCPUs (AMD EPYC), summing to 35 s.", "BoltzTraP2, band interpolation and Boltzmann transport (6 atoms, 6 bands, 210 irreducible k-points): 5 s on 4 vCPUs (AMD EPYC).", "BoltzTraP2, band interpolation and search for valleys (6 atoms, 6 bands, 210 irreducible k-points): 2 s on 4 vCPUs (AMD EPYC).", "Together these used 11 vCPU-minutes."]}}